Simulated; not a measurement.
{"formula": "Y4NiAl12", "space_group": "Im-3m", "property": "optical response and colour of a metal", "method": {"name": "r²SCAN", "program": "dft", "known_error": "In our tests on 21 metals, its reflectance near 633 nm missed the measured one by 4 percentage points in the median, but by 19 to 28 in copper, TiN and AuAl₂, and in an earlier test by 38 in VN."}, "notes": ["The spectrum is that of independent particles, without local fields or spin–orbit coupling. The free electrons' damping isn't calculated, but taken as 0.1 eV. The transitions between bands are smeared by 0.1 eV, and their lifetimes, which would smooth peaks and dips, are left out.", "A reflectance is a flat surface's at normal incidence, and the colour is that of its mirror reflection in daylight. They and ε are means over polarisations. The film is free-standing and has that mean ε, and the sunlight is AM1.5G. The sphere is far smaller than the wavelength, and a value for a range is a mean over photon energy. The dip is the lowest clear local minimum from 390 to 750 nm, and its place is only rough.", "The lowest plasmon is taken as the first energy at which ε₁ rises through zero with an ε₂ under 2, or under 5 if that zero is sharp. The strongest peak of energy loss can lie far higher. Over 8 eV ε₁ often grazes zero, so the plasmon can be many eV wide, and another zero could have counted. Its energy hasn't been tested against measurement."], "structure": {"cell": {"a": 8.56}, "sites": [["Y", "8c", 0.25, 0.25, 0.25], ["Ni", "2a", 0, 0, 0], ["Al", "12d", 0.25, 0, 0.5], ["Al", "12e", 0.2822, 0, 0]], "relaxed_in": "r²SCAN", "starting_structure": "a calculated one from the Alexandria database"}, "values": {"unscreened_plasma_energy_of_free_electrons_eV": 3.25, "lowest_plasmon_eV": 15.03, "interband_onset_eV": null, "reflectance_percent": {"450 nm": 58, "550 nm": 57, "633 nm": 58, "650 nm": 59}, "permittivity_at_633_nm": {"ε1": -0.06, "ε2": 26}, "dip_in_reflectance": {"wavelength_nm": 400, "reflectance_percent": 56}, "interband_ε2": {"0.5 eV": 73, "0.75 eV": 66, "1 eV": 39, "1.25 eV": 29, "1.5 eV": 27, "2 eV": 25, "3 eV": 18, "5 eV": 8.4}, "plasmonic_quality_−ε1/ε2_at_633_nm": 0.0, "colour_CIELAB": {"L*": 80, "a*": 0, "b*": -1, "C*": 1}, "sunlight_absorbed_by_an_opaque_piece_percent": 39, "daylight_through_a_10_nm_film_percent": 17, "absorption_of_a_small_sphere_in_water_um2_per_um3": {"400 to 700 nm": 11, "700 to 1350 nm": 4.6}, "mean_interband_ε2_from_800_to_2500_nm": 44}, "ground_state": {"method": "r²SCAN", "program": "dft", "energy_above_hull_meV_per_atom": 24, "magnetic_order": "none"}, "notes_on_the_results": {"notes": ["The mean ε₁ first rises through zero at 1.28 eV, but with an ε₂ of 29 that is too damped to count as a plasmon. The lowest zero that is sharp, or has little loss, is the plasmon at 15.03 eV.", "The mean ε₂ of the transitions between bands is already over 1 at 0.3 eV, the lowest energy that is looked at, so no onset is given. A clear window, in which it stays under 1 just above the plasmon, is looked for only where the plasmon lies under 5 eV.", "The absorption of a small sphere of it in water has no strong, clear peak between 0.5 and 5 eV, but rises to 62 μm² per μm³ by 5 eV. The sphere's plasmon needs ε₁ near −3.5 and a small ε₂."]}, "run_times": {"this_property": ["r²SCAN single point with independent-particle optics (17 atoms, 6×6×6 k-mesh, 167 bands, k·p interpolation between the k-points): 73 s on 4 vCPUs (AMD EPYC)."]}}